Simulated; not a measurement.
{"series": "Core levels after adsorption of the compounds MCp2 on bare CoSi₂(111), ending in a Si–Co–Si trilayer", "what_changes": "the central atom M", "about": "These values are gathered from the members' own records, and the series may have further members that aren't given here. A pair of members is compared in the methods that have both. The methods disagree on it if two put it in opposite orders, each by more than any stated margin, and it's otherwise too close to tell if one is within that margin. Signs are counted likewise. A percentage is null where the mean size is within the margin. Agreement between methods doesn't show that they're right.", "quantities": [{"quantity": "C 1s binding energy from the Fermi level, in eV", "methods_and_checks": ["Plane-wave PAW DFT in VASP 6.6.1, as the difference of total energies with and without a core hole, corrected on a surface for the hole's periodic images. Each functional takes the same structure, which r²SCAN+rVV10 in our DFT code relaxed, mostly from a learned potential's proposal. Each element's binding energies are tied to one measured line, so the functionals' agreement on their size shows little, and it's their changes between members that test them. The runs have a frozen core, and on our test molecules r²SCAN's 2p shifts of Al, Si, P and S were on average 6 to 7% larger than all-electron PySCF's, by up to 0.6 eV, and some metals' were off by as large a share or more. A small shift whose initial- and final-state parts nearly cancel can be off by a larger one. A member with unlike atoms of an element gives the sort that its note names. Unless the quantity names an element, that atom can be of another element from one member to the next, as the one that binds comes first. Outside metals each face has its own zero, its vacuum level, so a change of binding energy between faces includes that of their potentials, and spectra wouldn't show it as it stands. Members can differ in their site and coverage, and their own records have the known errors."], "members": [{"member": "MgCp2", "note": "1s of C in MgCp2, bonded to H and 2 C, and to Si and Co of the surface; its own record has a doubt; its sort is unchecked against measurements", "r²SCAN": 284.54, "RPBE": 284.57, "PBEsol": 284.68}, {"member": "NiCp2", "note": "1s of C in NiCp2, bonded to H and 2 C, and to Si and Co of the surface; its own record has a doubt; its sort is unchecked against measurements", "r²SCAN": 284.41, "RPBE": 284.44, "PBEsol": 284.55}], "agreement": {"margin": 0.1, "all methods": {"on_each_member's_sign": {"agree": 2, "disagree": 0}, "on_each_pair's_order": {"agree": 1, "disagree": 0}}, "RPBE against r²SCAN": {"on_each_member's_sign": {"agree": 2, "disagree": 0}, "on_each_pair's_order": {"agree": 1, "disagree": 0}, "mean_difference": 0.03, "mean_absolute_difference_as_percent_of_the_mean_size": 0.0, "mean_absolute_difference_in_changes_between_members_as_percent_of_their_mean_size": 0.0}, "PBEsol against r²SCAN": {"on_each_member's_sign": {"agree": 2, "disagree": 0}, "on_each_pair's_order": {"agree": 1, "disagree": 0}, "mean_difference": 0.14, "mean_absolute_difference_as_percent_of_the_mean_size": 0.0, "mean_absolute_difference_in_changes_between_members_as_percent_of_their_mean_size": 0.0}}}, {"quantity": "shift from the substrate's own line, of a surface atom that the species has changed, in eV", "methods_and_checks": ["Plane-wave PAW DFT in VASP 6.6.1, as the difference of total energies with and without a core hole, corrected on a surface for the hole's periodic images. Each functional takes the same structure, which r²SCAN+rVV10 in our DFT code relaxed, mostly from a learned potential's proposal. Each element's binding energies are tied to one measured line, so the functionals' agreement on their size shows little, and it's their changes between members that test them. The runs have a frozen core, and on our test molecules r²SCAN's 2p shifts of Al, Si, P and S were on average 6 to 7% larger than all-electron PySCF's, by up to 0.6 eV, and some metals' were off by as large a share or more. A small shift whose initial- and final-state parts nearly cancel can be off by a larger one. A member with unlike atoms of an element gives the sort that its note names. Unless the quantity names an element, that atom can be of another element from one member to the next, as the one that binds comes first. Outside metals each face has its own zero, its vacuum level, so a change of binding energy between faces includes that of their potentials, and spectra wouldn't show it as it stands. Members can differ in their site and coverage, and their own records have the known errors."], "members": [{"member": "MgCp2", "note": "2p3/2 of surface Co bonded to H and 7 Si, and to C of the species; its own record has a doubt; its sort is unchecked against measurements", "r²SCAN": -0.1, "RPBE": -0.11, "PBEsol": -0.09}, {"member": "NiCp2", "note": "2p3/2 of surface Co bonded to H and 7 Si, and to C of the species; its own record has a doubt; its sort is unchecked against measurements", "r²SCAN": -0.09, "RPBE": -0.1, "PBEsol": -0.09}], "agreement": {"margin": 0.1, "all methods": {"on_each_member's_sign": {"agree": 0, "disagree": 0, "too_close_to_tell": 2}, "on_each_pair's_order": {"agree": 0, "disagree": 0, "too_close_to_tell": 1}}, "RPBE against r²SCAN": {"on_each_member's_sign": {"agree": 0, "disagree": 0, "too_close_to_tell": 2}, "on_each_pair's_order": {"agree": 0, "disagree": 0, "too_close_to_tell": 1}, "mean_difference": -0.01, "mean_absolute_difference_as_percent_of_the_mean_size": null, "mean_absolute_difference_in_changes_between_members_as_percent_of_their_mean_size": null}, "PBEsol against r²SCAN": {"on_each_member's_sign": {"agree": 0, "disagree": 0, "too_close_to_tell": 2}, "on_each_pair's_order": {"agree": 0, "disagree": 0, "too_close_to_tell": 1}, "mean_difference": 0.005, "mean_absolute_difference_as_percent_of_the_mean_size": null, "mean_absolute_difference_in_changes_between_members_as_percent_of_their_mean_size": null}}}]}